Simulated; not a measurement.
{"formula": "MgHgTe2", "space_group": "P-4m2", "property": "spin–orbit splittings at the band edges", "method": {"name": "r²SCAN with spin–orbit coupling", "program": "dft", "known_error": "In our tests on 11 semiconductors with no atom heavier than tellurium, r²SCAN's split-off energies were typically 5% under the measured ones (in Carrier and Wei, arXiv:cond-mat/0403409), while its gaps are usually too narrow, and its spin splittings have had only one test against measurement (Sakano et al., arXiv:1205.3005)."}, "notes": ["The bands, and so the gap, were made self-consistent with spin–orbit coupling, with no atom moved.", "The remaining notes are on the crystal's structure and ground state.", "Without spin–orbit coupling, a narrow gap in r²SCAN+rVV10 of a compound of Sb, Te, Hg or Tl can be too wide as well as too narrow.", "With spin–orbit coupling a gap in r²SCAN+rVV10 is usually too narrow, so it needn't be nearer the real one than the gap without."], "values": {"r²SCAN_gap_without_the_coupling_eV": 1.05, "r²SCAN_gap_with_the_coupling_eV": 0.81, "valence_top_at": "Γ", "conduction_bottom_at": "Γ", "valence_split_off_energy_eV": 0.78, "valence_spin_splitting_meV": 0, "valence_spin_splitting_coefficient_α_eV_Å": 0.23, "conduction_spin_splitting_meV": 0, "conduction_spin_splitting_coefficient_α_eV_Å": "under 0.05"}, "structure": {"cell": {"a": 4.606, "c": 6.416}, "sites": [["Mg", "1a", 0, 0, 0], ["Hg", "1c", 0.5, 0.5, 0.5], ["Te", "2g", 0, 0.5, 0.2432]], "relaxed_in": "r²SCAN+rVV10", "starting_structure": "a calculated one from the Open Quantum Materials Database"}, "ground_state": {"method": "r²SCAN+rVV10", "program": "dft", "energy_above_hull_meV_per_atom": 15, "magnetic_order": "none"}, "notes_on_the_results": {"notes": ["Without the coupling, the valence edge at Γ has three levels within 98 meV. With it, the second pair of levels there lies 54 meV lower than the first, and the third 812 meV lower. That fits one threefold level which the crystal field has split, with a split-off energy of 781 meV, though the levels' orbitals weren't examined.", "Without the coupling, the conduction edge isn't a threefold level that lies clear of the other bands, so it gets no split-off energy.", "Spins at the valence edge: the band's two branches lie within 1 meV of each other. Near Γ they part by 2αk, with a linear coefficient α of 0.23 eV Å across [0 0 1] and next to nothing along it. The two branches carry next to no spin.", "Spins at the conduction edge: the band's two branches lie within 1 meV of each other. Near Γ they have no splitting that is linear in k, or one with a coefficient under 0.05 eV Å. The fit gives about 0.019, which is too small to be resolved here."]}, "run_times": {"this_property": ["r²SCAN single point, 2 runs (4 atoms): 7 s (64 k-points) and 11 s (256 k-points) on 4 vCPUs (AMD EPYC).", "r²SCAN single point with band energies, 2 runs (4 atoms, 64 k-points): 6 s (bands at 3 k-points) and 11 s (bands at 66 k-points) on 4 vCPUs (AMD EPYC).", "r²SCAN+SOC single point with band energies (4 atoms, 64 k-points, with a search for the band edges over many further k-points): 14 s on 16 vCPUs (AMD EPYC).", "Together these used 6.1 vCPU-minutes."]}}